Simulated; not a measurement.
{"material": "amorphous La₀.₈Mg₀.₂O₁.₄ on GaN", "family": "amorphous insulators on GaN and silicon carbide", "design": {"channel": "GaN", "host": "La", "guest": "Mg", "share": 0.2, "nitrogen": 0}, "what": "one cell of amorphous La₀.₈Mg₀.₂O₁.₄", "formula": "La32Mg8O56", "method": "Quenched from the melt with the learned potential PET-MAD, which also gave the vibrations, and relaxed with its cell in r²SCAN (our DFT code). The gap with vibrations is from one snapshot, so its difference from the gap at rest is noisy. A gap is at Γ. It passes over one filled level for every 20 anions, and up to as many empty ones that are spread over fewer than ten atoms. The optical permittivity is from r²SCAN in VASP.", "check_against_measurements": {"summary": "Barriers for holes were compared with 18 photoemission values from three groups, mostly of simple oxides on GaN. A change of insulator within one group's values was 0.63 eV off, against 1.03 eV for predicting no change, but among the metal oxides alone it was hardly better than predicting no change. Barriers for electrons failed the same check (1.6 eV off, no better than no change), and oxynitrides, the interface's own dipole and the other properties are unchecked.", "properties": {"barrier for holes": {"bar": "missed, with an error in a change of 0.63 eV, where 0.5 was allowed and predicting no change gives 1.03", "least_change_taken_as_resolved": "0.65 eV"}}, "failed": {"barrier for electrons": "an error in a change of 1.63 eV, against a bar of 0.50 and 1.60 for predicting no change"}}, "known_limit": "Against 12 measured cases on GaN and SiC, ten of this method's conduction edges were within about 0.8 eV, as often high as low. MgO's was about 3 eV too low, and that of an oxide of Al and Ti 1.5 eV too high. So a change in the barrier for electrons between insulators was no better than predicting none.", "caveats": ["By our own rule, a cell is partly crystallised if its cations' strongest Bragg peak is over half a perfect crystal's. Glassy ones have 0.15 to 0.4 of it, and some lie between.", "The hybrid's gaps of these glasses can miss those of real films by about 2 eV either way. Silica's is 9.9 eV against a measured 8.9 (Afanas'ev and Stesmans, 2000), and MgO's barriers on GaN are 2.3 eV for holes and 0.1 for electrons, against a measured 1.2 and 2.8 (Supardan and colleagues, 2019)."], "quench_ps": 14.1, "partly_crystallised": false, "density_g_cm3": 5.435, "optical_permittivity_zz": 3.917, "gap_ev": {"r2scan": 3.722, "hse06": 4.692, "dielectric_dependent_pbe0": 5.467, "dielectric_dependent_pbe0_with_vibrations": 5.334}, "cations": {"La": {"anions_around": 5.906, "median_bond_angstrom": 2.445}, "Mg": {"anions_around": 4.0, "median_bond_angstrom": 1.968}}, "largest_force_left_ev_angstrom": 0.052, "structure_from_learned_potential": {"lattice_angstrom": [[11.859, 0.0, 0.0], [0.0, 11.859, 0.0], [0.0, 0.0, 11.859]], "sites_fractional": [["La", 0.8034, 0.7923, 0.6834], ["O", 0.7172, 0.7089, 0.839], ["La", 0.4767, 0.5255, 0.1815], ["O", 0.7889, 0.4019, 0.0105], ["O", 0.3194, 0.3105, 0.5872], ["O", 0.6383, 0.9011, 0.6544], ["La", 0.1344, 0.259, 0.6684], ["La", 0.5176, 0.8408, 0.2552], ["La", 0.8661, 0.0533, 0.8467], ["La", 0.9623, 0.6595, 0.4382], ["La", 0.2773, 0.7935, 0.056], ["La", 0.8002, 0.3001, 0.6712], ["La", 0.3928, 0.2667, 0.3933], ["O", 0.3069, 0.4699, 0.0652], ["O", 0.6697, 0.0264, 0.9061], ["O", 0.0935, 0.3263, 0.0425], ["Mg", 0.7741, 0.8408, 0.4122], ["O", 0.4631, 0.7961, 0.9414], ["La", 0.9674, 0.3935, 0.9138], ["O", 0.9831, 0.6854, 0.6731], ["O", 0.7648, 0.7049, 0.5096], ["O", 0.0996, 0.4399, 0.7525], ["O", 0.9671, 0.2174, 0.815], ["O", 0.8477, 0.4763, 0.7702], ["Mg", 0.6383, 0.2015, 0.2481], ["O", 0.5535, 0.1617, 0.3814], ["La", 0.3646, 0.5109, 0.5765], ["Mg", 0.7582, 0.3924, 0.1749], ["O", 0.637, 0.3274, 0.807], ["La", 0.3373, 0.0154, 0.5741], ["O", 0.5972, 0.3476, 0.1644], ["O", 0.1677, 0.1017, 0.0667], ["O", 0.3684, 0.6934, 0.2069], ["O", 0.8688, 0.7812, 0.2963], ["O", 0.045, 0.3395, 0.2685], ["La", 0.7656, 0.6649, 0.1706], ["O", 0.3269, 0.226, 0.2173], ["O", 0.3857, 0.9403, 0.1425], ["O", 0.9387, 0.4847, 0.5231], ["Mg", 0.3641, 0.8102, 0.8155], ["La", 0.2438, 0.5215, 0.8746], ["O", 0.4627, 0.2017, 0.9444], ["Mg", 0.7259, 0.985, 0.068], ["O", 0.3137, 0.9524, 0.8866], ["La", 0.6446, 0.2465, 0.9945], ["O", 0.2484, 0.1117, 0.4357], ["O", 0.8431, 0.9607, 0.4991], ["La", 0.4399, 0.2717, 0.7547], ["O", 0.0373, 0.0537, 0.2845], ["O", 0.1581, 0.0216, 0.6587], ["La", 0.9052, 0.3386, 0.3997], ["O", 0.8952, 0.7497, 0.0563], ["O", 0.3978, 0.4664, 0.7707], ["O", 0.1772, 0.8541, 0.2168], ["O", 0.6142, 0.5946, 0.0385], ["O", 0.5993, 0.6545, 0.2928], ["O", 0.0872, 0.8315, 0.4744], ["La", 0.0242, 0.0294, 0.484], ["O", 0.8825, 0.0348, 0.0514], ["O", 0.8041, 0.5025, 0.2894], ["O", 0.6537, 0.8419, 0.1012], ["O", 0.3822, 0.875, 0.4167], ["La", 0.9977, 0.7285, 0.9037], ["O", 0.5006, 0.1038, 0.6563], ["La", 0.1512, 0.7874, 0.6536], ["La", 0.6763, 0.5179, 0.8636], ["La", 0.1495, 0.0312, 0.8785], ["O", 0.6251, 0.9026, 0.4075], ["La", 0.2857, 0.2622, 0.0335], ["Mg", 0.9777, 0.5234, 0.6747], ["O", 0.7512, 0.1138, 0.6953], ["La", 0.9905, 0.8833, 0.168], ["O", 0.2462, 0.2167, 0.8256], ["La", 0.1247, 0.4838, 0.169], ["La", 0.5235, 0.7888, 0.5489], ["Mg", 0.6178, 0.032, 0.7488], ["O", 0.4526, 0.4588, 0.388], ["La", 0.2458, 0.0428, 0.2508], ["O", 0.804, 0.2457, 0.2378], ["O", 0.0708, 0.5586, 0.9853], ["O", 0.5377, 0.5993, 0.5814], ["O", 0.9558, 0.8979, 0.7863], ["O", 0.6181, 0.0954, 0.1234], ["O", 0.7191, 0.3387, 0.5056], ["La", 0.2408, 0.7372, 0.3634], ["O", 0.9714, 0.2176, 0.551], ["O", 0.2288, 0.7118, 0.8424], ["O", 0.2264, 0.6413, 0.5438], ["La", 0.6568, 0.5255, 0.4438], ["La", 0.6708, 0.0685, 0.5079], ["La", 0.4781, 0.002, 0.9895], ["O", 0.0896, 0.6239, 0.2964], ["Mg", 0.6146, 0.7499, 0.9673], ["O", 0.3616, 0.8334, 0.6572], ["O", 0.0999, 0.8635, 0.9931], ["La", 0.9882, 0.1881, 0.1506]]}, "structure_after_r2scan": {"lattice_angstrom": [[11.753, -0.094, 0.028], [-0.094, 12.042, 0.059], [0.028, 0.059, 11.951]], "sites_fractional": [["La", 0.8051, 0.7944, 0.6812], ["O", 0.7215, 0.7083, 0.8404], ["La", 0.4746, 0.5241, 0.1822], ["O", 0.7918, 0.4023, 0.0132], ["O", 0.3184, 0.3033, 0.5851], ["O", 0.6368, 0.9026, 0.6541], ["La", 0.13, 0.2587, 0.6702], ["La", 0.52, 0.8383, 0.2549], ["La", 0.8654, 0.0548, 0.84], ["La", 0.9634, 0.6588, 0.4383], ["La", 0.2773, 0.7925, 0.0566], ["La", 0.793, 0.3042, 0.6745], ["La", 0.3959, 0.2616, 0.3914], ["O", 0.3083, 0.467, 0.0651], ["O", 0.6678, 0.0271, 0.9042], ["O", 0.0906, 0.325, 0.0441], ["Mg", 0.7768, 0.8381, 0.4131], ["O", 0.4648, 0.8008, 0.9418], ["La", 0.9702, 0.3937, 0.9128], ["O", 0.9838, 0.6852, 0.6775], ["O", 0.765, 0.7028, 0.5098], ["O", 0.1029, 0.4419, 0.7525], ["O", 0.9574, 0.224, 0.8084], ["O", 0.849, 0.4762, 0.7719], ["Mg", 0.6388, 0.2003, 0.2474], ["O", 0.559, 0.1597, 0.3844], ["La", 0.3582, 0.5041, 0.5722], ["Mg", 0.7592, 0.3923, 0.1773], ["O", 0.6348, 0.3317, 0.8087], ["La", 0.3364, 0.0188, 0.5762], ["O", 0.5965, 0.3461, 0.1645], ["O", 0.1679, 0.1008, 0.0674], ["O", 0.3642, 0.6892, 0.2043], ["O", 0.8702, 0.7822, 0.2952], ["O", 0.0454, 0.3407, 0.2689], ["La", 0.7657, 0.6655, 0.173], ["O", 0.3291, 0.22, 0.2177], ["O", 0.3866, 0.9369, 0.1443], ["O", 0.9482, 0.4864, 0.5241], ["Mg", 0.3651, 0.8159, 0.8173], ["La", 0.2469, 0.5241, 0.8744], ["O", 0.4614, 0.2017, 0.9461], ["Mg", 0.7267, 0.9879, 0.0647], ["O", 0.3156, 0.9562, 0.8844], ["La", 0.6445, 0.248, 0.9956], ["O", 0.2506, 0.1049, 0.4312], ["O", 0.8457, 0.9534, 0.506], ["La", 0.4364, 0.2701, 0.7564], ["O", 0.0348, 0.0508, 0.2844], ["O", 0.156, 0.0329, 0.6588], ["La", 0.9066, 0.3434, 0.4027], ["O", 0.8961, 0.7462, 0.0562], ["O", 0.3925, 0.4617, 0.7651], ["O", 0.173, 0.8507, 0.2149], ["O", 0.6133, 0.5969, 0.0408], ["O", 0.597, 0.6546, 0.2925], ["O", 0.0913, 0.8318, 0.4759], ["La", 0.0272, 0.0291, 0.4841], ["O", 0.8842, 0.0402, 0.0455], ["O", 0.8028, 0.5036, 0.2894], ["O", 0.6566, 0.8442, 0.1011], ["O", 0.3849, 0.8687, 0.4166], ["La", 0.997, 0.7278, 0.9026], ["O", 0.497, 0.1055, 0.6598], ["La", 0.1553, 0.7843, 0.6514], ["La", 0.6811, 0.5198, 0.87], ["La", 0.1496, 0.0303, 0.8803], ["O", 0.6278, 0.9005, 0.4063], ["La", 0.2844, 0.2615, 0.0358], ["Mg", 0.9798, 0.5251, 0.6759], ["O", 0.7475, 0.1165, 0.6931], ["La", 0.988, 0.8859, 0.1619], ["O", 0.2419, 0.2178, 0.8284], ["La", 0.1242, 0.484, 0.1679], ["La", 0.5186, 0.7883, 0.5495], ["Mg", 0.614, 0.0313, 0.748], ["O", 0.4466, 0.4548, 0.3848], ["La", 0.2445, 0.0395, 0.2484], ["O", 0.8053, 0.2477, 0.2416], ["O", 0.0719, 0.5585, 0.9847], ["O", 0.5282, 0.6, 0.5744], ["O", 0.9538, 0.8981, 0.7861], ["O", 0.6215, 0.0966, 0.1227], ["O", 0.7204, 0.3504, 0.5075], ["La", 0.2406, 0.7376, 0.361], ["O", 0.9714, 0.215, 0.545], ["O", 0.231, 0.7126, 0.8424], ["O", 0.232, 0.6442, 0.5439], ["La", 0.6535, 0.5283, 0.4427], ["La", 0.6754, 0.0623, 0.5081], ["La", 0.4782, 0.0037, 0.992], ["O", 0.0922, 0.6148, 0.3017], ["Mg", 0.6165, 0.7516, 0.9682], ["O", 0.3619, 0.8403, 0.66], ["O", 0.1, 0.8631, 0.9905], ["La", 0.9866, 0.189, 0.1553]]}, "run_times": ["r²SCAN and HSE06 on the channel's crystal in our DFT code (4 atoms): 11 s on 16 vCPUs (Intel Xeon).", "melt, quench and vibrations of the glass with PET-MAD, 6 runs (96 atoms): 672 to 782 s each on 4 vCPUs (Intel Xeon).", "r²SCAN relaxation of the glass in our DFT code, 6 runs (96 atoms): 94 to 1,003 s each on 16 vCPUs (AMD EPYC).", "levels of the glass in our DFT code, once with HSE06 and twice with dielectric-dependent PBE0, 6 runs (96 atoms): 298 to 543 s each on 16 vCPUs (AMD EPYC, Intel Xeon).", "melt and quench of the insulator on the channel with PET-MAD, 10 runs (273 atoms): 1,064 to 3,438 s each on 16 vCPUs (AMD EPYC).", "r²SCAN relaxation of the stack in our DFT code, 10 runs (363 atoms): 436 to 802 s each on 16 vCPUs (AMD EPYC, Intel Xeon)."]}